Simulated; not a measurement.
{"series": "Guests put into the same voids of amorphous W₂C, in which only the guest changes", "guest": "Nb", "host": "amorphous W₂C", "what": "One extra Nb atom, put in turn into each cell's roomiest void and the roomiest that lies 4.5 Å or more from that, and the lowest way that was found out of the place in which it comes to rest. That can be the site of a host atom, which it has pushed away. These are single hops, often uphill or with neighbours moving too, and not a path across the film.", "method": "Plane-wave PAW DFT in our DFT code, in neutral cells at the host's own lattice, with a Gaussian smearing of 0.1 eV and no vibrational terms. r²SCAN relaxed the atoms to about 0.025 eV/Å, and ran climbing-image elastic bands to 0.06, at the one k-point (¼, ¼, ¼) and without the program's default test that a top has only one unstable direction. Its energies are single points with a search for lower electronic states, on a shifted 2×2×2 mesh, with a smooth cutoff centred on 510 eV, and are extrapolated to no smearing. PBEsol and RPBE have the same structures, scaled to the host's volume in that functional, with no relaxation or search of their own, so a very low barrier can come out negative. They start from r²SCAN's state, or for a foreign guest from V to Ni afresh, with a moment on it.", "search": "The learned potential PET-MAD-S 1.6 let the guest fall, up to six times, to any lower state that it found within 2 Å or behind a barrier under 0.3 eV. It then pulled it in up to 16 directions until it rested in a well 2 Å or more away, and relaxed up to six of those paths. r²SCAN ran up to four of the lowest. From r²SCAN's start, another learned potential then made bands to up to 32 points around the guest, and r²SCAN ran up to three of the lowest. Where r²SCAN met a lower start, both searches proposed again from there, for up to six rounds in all. r²SCAN's lowest band from the last start that moves the guest 1.8 Å or more is given, with any that ends in a well preferred.", "definitions": "The solution energy is the cell's with the guest, less the host's and that of an atom of the guest's element. Where the host relaxed to a lower state once the guest was taken out, that state is the reference (host_settled_by_eV). The barrier is the path's top over its start, and the top over the element is the sum of those two. Any settling of the glass along the path counts in its top and end. Where the guest's resting place includes the chief moves of a still lower state, which the same cell reached once a guest was taken out in another run, that one is the reference (host_settled_in_another_run_by_eV). An element's reference is its crystal, relaxed in each functional: body-centred cubic Nb. A rate is (kT/h) exp(−barrier/kT), with that prefactor assumed, for a guest that is already at the start. It ignores the hop back, and so is no rate of diffusion. Neighbours lie within 0.45 Å of the sum of the two covalent radii. Charges and volumes are Bader's, and are null where the program warned of unstable basins at or beside the guest, and for Be, whose charges proved erratic. Moments are Hirshfeld's, and in a host that is otherwise no magnet a small one on the cell alone may be an artefact. atoms_near lists those within 3.6 Å of the guest, by their x, y and z from it in Å. band is at the one k-point, and gives each image's distance of the guest from its start in Å, and its energy in eV. Of the other bands, an unfinished one was usually stopped as too high, so its top is no saddle, and one to no well ends under 0.05 eV below its top. band's_warnings are the program's own codes. estimated_change_at_a_relaxed_volume_eV comes from the pressures and the bulk modulus, and isn't included in any value.", "lab_check": "This missed its check. It rests on three loose measurements of Cu's activation energy, with a mark of 25% on average. The last probably includes the energy of solution, and our mean top over the element is 58% under it. We found no value that we could use for amorphous Ta–N, Ta–Si–N, Ti–Si–N, W–N or a carbide. In 32 scored cases in metallic glasses the same barrier was on average 53% off, and too low in all. So these single hops' barriers and rates shouldn't be taken for those of long-range diffusion. No solution energy was checked.", "known_errors": "Sites differ, so in nitrides and carbides a case's mean solution energy has a standard error of about 0.24 eV (34% of its typical size), and its mean barrier one of 0.23 eV (18%). In other hosts those are 0.16 eV (26%) and 0.18 eV (16%). A missed path leaves a barrier too high, and a missed site leaves a solution energy too high and usually its barrier too low. A settling of the glass that no run exposed counts as binding, and leaves a solution energy too low. The later rounds of the search lowered the first round's top by over 0.1 eV in 161 of 791 voids. In 5% of hops the motion across the top is chiefly the host's, so the barrier of the guest's own step may differ. In 15 cases, a search twice as hard from another seed moved 90 solution energies by a mean of 0.24 eV (31% of their mean size): 22 down and 14 up by over 0.1 eV, and at worst by 2.0. It moved 88 barriers by a mean of 0.29 eV (22% of their mean size): 22 down and 24 up by over 0.1 eV, and at worst by 2.5. It moved those 15 cases' mean barriers by a mean of 0.16 eV (12% of their mean size). Going from the one k-point to the mesh moved 1309 barriers of voids and vacancies by a mean of 0.05 eV (5% of their mean size), and a 3×3×3 mesh then moved 16 voids' barriers by a mean of 0.02 eV (1% of their mean size). VASP's r²SCAN, on the same structures, differed from 23 barriers by a mean of 0.005 eV (0.5% of their mean size). The test of a top's order left 13 voids' barriers unchanged, 12 of them in metallic glasses. Three more, in trial cells of nitrides, gave no comparison, as the repeat found a lower start. No larger cell was tried.", "the_host": {"cells": "3 periodic cells with no surface, chosen from four or five for a low energy and no strong Bragg peak, though so small a cell can be partly ordered or demixed. Learned potentials quenched them from the melt (NEP89, under 1 GPa, at about 200 and 800 K/ps). The learned PET-MAD-S 1.6 annealed each briefly and kept whichever of 510 or more local disturbances, swaps of unlike atoms among them, lowered it, and r²SCAN relaxed it to about zero stress. Such a glass can still settle further, and a deposited film can be more porous, less pure or crystalline.", "atoms_in_a_cell": {"C": 36, "W": 72}, "in_r²SCAN_without_spin": {"density_g_cm3": 16.52, "one_cell's_rough_bulk_modulus_GPa": 310, "states_at_the_Fermi_level_per_eV_and_atom": 0.44, "mean_Bader_charges_e": {"C": -1.6, "W": 0.8}}}, "over_the_voids": {"solution_energy_eV": {"count": 6, "mean": {"r²SCAN": 0.14, "PBEsol": 0.15, "RPBE": 0.25}, "r²SCAN's_range": [-1.11, 1.29], "r²SCAN's_standard_error": 0.35, "methods'_agreement_beyond_0.05_eV": {"on_each_member's_sign": {"agree": 5, "disagree": 0, "too_close_to_tell": 1}, "on_each_pair's_order": {"agree": 14, "disagree": 0, "too_close_to_tell": 1}}}, "barrier_eV": {"count": 6, "mean": {"r²SCAN": 2.82, "PBEsol": 2.79, "RPBE": 2.63}, "r²SCAN's_range": [3.7], "methods'_agreement_beyond_0.05_eV": {"on_each_member's_sign": {"agree": 6, "disagree": 0}, "on_each_pair's_order": {"agree": 14, "disagree": 1}}}, "top_over_the_element_eV": {"count": 6, "mean": {"r²SCAN": 2.96, "PBEsol": 2.94, "RPBE": 2.88}, "r²SCAN's_range": [1.56, 4.13], "r²SCAN's_standard_error": 0.44, "methods'_agreement_beyond_0.05_eV": {"on_each_member's_sign": {"agree": 6, "disagree": 0}, "on_each_pair's_order": {"agree": 15, "disagree": 0}}}}, "voids": [{"cell": 1, "took_the_site_of_a_host_atom": "W", "doubts": ["Some of these results are doubtful; see the notes after them."], "solution_energy_eV": {"r²SCAN": 0.24, "PBEsol": 0.28, "RPBE": 0.3}, "barrier_eV": {"r²SCAN": 3.7, "PBEsol": 3.91, "RPBE": 3.59}, "top_over_the_element_eV": {"r²SCAN": 3.94, "PBEsol": 4.2, "RPBE": 3.9}, "end_over_start_eV": {"r²SCAN": 3.7, "PBEsol": 3.81, "RPBE": 3.55}, "log10_of_the_hop's_rate_per_s": {"100 °C": {"r²SCAN": -37.1, "PBEsol": -40.0, "RPBE": -35.7, "spread": 4.3}, "400 °C": {"r²SCAN": -14.6, "PBEsol": -16.2, "RPBE": -13.8, "spread": 2.4}}, "host_settled_in_another_run_by_eV": {"r²SCAN": 0.63}, "in_r²SCAN": {"start's_distance_from_the_void_Å": 2.5, "at_the_start": {"neighbours": {"C": {"count": 4, "shortest_Å": 2.08, "mean_Å": 2.21}, "W": {"count": 13, "shortest_Å": 2.64, "mean_Å": 3.16}}, "charge_e": 1.48, "volume_Å³": 12.5, "moment_μB": 0.0}, "host_atoms_displaced_over_1_Å_at_the_start": {"C": 2, "W": 2}, "rise_in_the_cell's_pressure_on_insertion_GPa": 3.74, "estimated_change_at_a_relaxed_volume_eV": {"solution_energy": -0.19, "barrier": -0.16}, "at_the_top": {"neighbours": {"C": {"count": 3, "shortest_Å": 2.05, "mean_Å": 2.23}, "W": {"count": 9, "shortest_Å": 2.47, "mean_Å": 2.89}}, "charge_e": 1.17, "volume_Å³": 12.5, "moment_μB": 0.0, "atoms_near": "C -1.99 0.33 -0.33; C 1.99 -0.89 0.36; C 0.83 2.24 0.39; W -0.36 0.21 -2.43; W -1.34 2.29 0.41; W 0.95 -1.29 2.16; W -1.77 -0.03 2.12; W 2.34 -0.16 -1.59; W 2.45 1.05 1.08; W 1.28 -2.58 -0.70; C -0.80 -2.97 -0.65; W 1.19 2.42 -1.63; C -0.91 -2.11 2.36; C 1.57 0.59 2.95; W 0.55 2.47 2.48; C -1.55 2.09 2.41"}, "moving_most_across_the_top": "the guest", "at_the_end": {"neighbours": {"C": {"count": 3, "shortest_Å": 2.13, "mean_Å": 2.21}, "W": {"count": 9, "shortest_Å": 2.48, "mean_Å": 2.8}}, "charge_e": 1.08, "volume_Å³": 12.1, "moment_μB": 0.0}, "jump_Å": 2.59, "neighbours_left_behind": 11, "other_atoms_that_moved_over_1_Å": [], "band": [[0.0, 0.0], [0.1, 0.3], [0.4, 0.89], [1.0, 1.17], [1.2, 1.15], [1.4, 1.38], [1.6, 2.15], [1.9, 3.09], [2.3, 3.55], [2.5, 3.47], [2.6, 3.41]], "other_bands'_tops_eV": ["6.13 (unfinished)", "6.31 (unfinished)", "4.71 (unfinished)"], "moved_with_spin": false, "rise_in_the_cell's_pressure_from_start_to_top_GPa": 1.29}, "notes_on_the_results": {"doubts": ["The end lies under 0.05 eV below the top, on the band or in the single points, so the guest may fall straight back."]}}, {"cell": 1, "solution_energy_eV": {"r²SCAN": 0.88, "PBEsol": 0.76, "RPBE": 0.95}, "barrier_eV": {"r²SCAN": 2.62, "PBEsol": 2.63, "RPBE": 2.47}, "top_over_the_element_eV": {"r²SCAN": 3.5, "PBEsol": 3.39, "RPBE": 3.42}, "end_over_start_eV": {"r²SCAN": 2.56, "PBEsol": 2.59, "RPBE": 2.44}, "log10_of_the_hop's_rate_per_s": {"100 °C": {"r²SCAN": -22.4, "PBEsol": -22.6, "RPBE": -20.4, "spread": 2.2}, "400 °C": {"r²SCAN": -6.4, "PBEsol": -6.5, "RPBE": -5.3, "spread": 1.2}}, "in_r²SCAN": {"start's_distance_from_the_void_Å": 1.2, "at_the_start": {"neighbours": {"C": {"count": 1, "shortest_Å": 2.26, "mean_Å": 2.26}, "W": {"count": 11, "shortest_Å": 2.65, "mean_Å": 2.92}}, "charge_e": 0.9, "volume_Å³": 14.0, "moment_μB": 0.0, "atoms_near": "C 1.32 -1.11 1.46; W 0.67 0.63 2.48; W -1.97 -1.60 -1.01; W 1.15 1.55 -1.99; W 1.51 2.28 0.53; W -2.27 0.06 1.63; W -0.51 -2.31 1.59; W 0.71 -1.62 -2.23; W -1.77 0.84 -2.27; W 2.01 -2.45 -0.04; W -1.39 2.82 -0.42; W 3.21 -0.27 1.04; C -1.15 -1.04 -3.09"}, "host_atoms_displaced_over_1_Å_at_the_start": {"C": 3, "W": 1}, "rise_in_the_cell's_pressure_on_insertion_GPa": 2.76, "estimated_change_at_a_relaxed_volume_eV": {"solution_energy": -0.1, "barrier": -0.12}, "at_the_top": {"neighbours": {"C": {"count": 2, "shortest_Å": 2.41, "mean_Å": 2.49}, "W": {"count": 11, "shortest_Å": 2.62, "mean_Å": 3.04}}, "charge_e": 0.97, "volume_Å³": 15.2, "moment_μB": 0.0, "atoms_near": "C 1.00 1.31 1.76; C -1.63 1.24 -1.56; W -1.45 2.16 0.31; W 2.11 0.07 -1.69; W 2.64 0.73 0.71; W -1.43 -0.77 -2.35; W -1.50 -1.43 2.09; W 1.39 -0.73 2.58; W -1.11 -2.88 -0.58; W -0.71 1.31 2.85; W -3.20 0.07 -0.60; W -0.05 1.56 -3.01; W 1.50 2.99 -0.97"}, "moving_most_across_the_top": "W, 2.6 Å from the guest", "at_the_end": {"neighbours": {"C": {"count": 2, "shortest_Å": 2.25, "mean_Å": 2.32}, "W": {"count": 12, "shortest_Å": 2.65, "mean_Å": 3.08}}, "charge_e": 1.07, "volume_Å³": 14.8, "moment_μB": 0.0}, "jump_Å": 2.17, "neighbours_left_behind": 5, "other_atoms_that_moved_over_1_Å": ["W 1.8"], "band": [[0.0, 0.0], [0.1, 0.08], [0.1, 0.35], [0.1, 0.36], [0.1, 0.52], [0.1, 0.46], [0.8, 1.53], [1.3, 2.34], [1.7, 2.6], [2.0, 2.5], [2.2, 2.53]], "band's_warnings": ["neb_end_point"], "other_bands'_tops_eV": ["2.68", "5.31 (unfinished)", "5.36 (unfinished)"], "moved_with_spin": false, "rise_in_the_cell's_pressure_from_start_to_top_GPa": 1.33}}, {"cell": 2, "took_the_site_of_a_host_atom": "W", "solution_energy_eV": {"r²SCAN": -1.11, "PBEsol": -1.21, "RPBE": -0.97}, "barrier_eV": {"r²SCAN": 2.67, "PBEsol": 2.65, "RPBE": 2.4}, "top_over_the_element_eV": {"r²SCAN": 1.56, "PBEsol": 1.45, "RPBE": 1.42}, "end_over_start_eV": {"r²SCAN": 2.33, "PBEsol": 2.4, "RPBE": 2.17}, "log10_of_the_hop's_rate_per_s": {"100 °C": {"r²SCAN": -23.1, "PBEsol": -23.0, "RPBE": -19.5, "spread": 3.6}, "400 °C": {"r²SCAN": -6.8, "PBEsol": -6.7, "RPBE": -4.8, "spread": 2.0}}, "in_r²SCAN": {"start's_distance_from_the_void_Å": 2.9, "at_the_start": {"neighbours": {"C": {"count": 5, "shortest_Å": 2.15, "mean_Å": 2.33}, "W": {"count": 11, "shortest_Å": 2.76, "mean_Å": 3.11}}, "charge_e": 1.49, "volume_Å³": 12.2, "moment_μB": 0.0}, "host_atoms_displaced_over_1_Å_at_the_start": {"C": 1, "W": 1}, "rise_in_the_cell's_pressure_on_insertion_GPa": 2.95, "estimated_change_at_a_relaxed_volume_eV": {"solution_energy": -0.12, "barrier": -0.18}, "at_the_top": {"neighbours": {"C": {"count": 3, "shortest_Å": 2.09, "mean_Å": 2.22}, "W": {"count": 9, "shortest_Å": 2.53, "mean_Å": 2.93}}, "charge_e": 1.2, "volume_Å³": 13.1, "moment_μB": 0.0}, "moving_most_across_the_top": "the guest", "at_the_end": {"neighbours": {"C": {"count": 3, "shortest_Å": 2.17, "mean_Å": 2.21}, "W": {"count": 10, "shortest_Å": 2.6, "mean_Å": 2.96}}, "charge_e": 1.16, "volume_Å³": 13.1, "moment_μB": 0.0}, "jump_Å": 2.51, "neighbours_left_behind": 9, "other_atoms_that_moved_over_1_Å": [], "band": [[0.0, 0.0], [0.0, 0.11], [0.0, 0.01], [0.6, 0.6], [1.4, 2.05], [2.0, 2.6], [2.4, 2.52], [2.5, 2.41]], "other_bands'_tops_eV": ["3.52", "5.23 (unfinished)"], "moved_with_spin": false, "rise_in_the_cell's_pressure_from_start_to_top_GPa": 1.76}}, {"cell": 2, "took_the_site_of_a_host_atom": "W", "barrier_eV": {"PBEsol": 2.0, "RPBE": 1.8}, "end_over_start_eV": {"RPBE": 0.46}, "log10_of_the_hop's_rate_per_s": {"100 °C": {"r²SCAN": -16.2, "PBEsol": -14.2, "RPBE": -11.5, "spread": 4.7}, "400 °C": {"r²SCAN": -3.0, "PBEsol": -1.9, "RPBE": -0.4, "spread": 2.6}}, "in_r²SCAN": {"start's_distance_from_the_void_Å": 2.2, "at_the_start": {"neighbours": {"C": {"count": 5, "shortest_Å": 2.21, "mean_Å": 2.34}, "W": {"count": 11, "shortest_Å": 2.8, "mean_Å": 3.1}}, "charge_e": 1.43, "volume_Å³": 12.2, "moment_μB": 0.0}, "host_atoms_displaced_over_1_Å_at_the_start": {"C": 1, "W": 1}, "rise_in_the_cell's_pressure_on_insertion_GPa": 3.4, "estimated_change_at_a_relaxed_volume_eV": {"solution_energy": -0.15, "barrier": -0.1}, "at_the_top": {"neighbours": {"C": {"count": 4, "shortest_Å": 2.24, "mean_Å": 2.31}, "W": {"count": 12, "shortest_Å": 2.81, "mean_Å": 3.14}}, "charge_e": 1.33, "volume_Å³": 13.3, "moment_μB": 0.0}, "moving_most_across_the_top": "C, 2.2 Å from the guest", "at_the_end": {"neighbours": {"C": {"count": 3, "shortest_Å": 2.32, "mean_Å": 2.4}, "W": {"count": 12, "shortest_Å": 2.67, "mean_Å": 3.03}}, "charge_e": 1.13, "volume_Å³": 12.9, "moment_μB": 0.0}, "jump_Å": 2.7, "neighbours_left_behind": 9, "other_atoms_that_moved_over_1_Å": ["W 2.6", "C 2.2", "C 1.5", "W 1.3"], "band": [[0.0, 0.0], [0.9, 0.67], [1.3, 2.01], [1.6, 1.93], [1.8, 1.91], [2.0, 1.49], [2.0, 1.07], [2.3, 0.71], [2.7, 0.46], [2.6, 1.05], [2.7, 0.45]], "other_bands'_tops_eV": ["4.33"], "moved_with_spin": false, "rise_in_the_cell's_pressure_from_start_to_top_GPa": 0.95}}, {"cell": 3, "solution_energy_eV": {"r²SCAN": -0.26, "PBEsol": -0.4, "RPBE": -0.24}, "barrier_eV": {"r²SCAN": 2.98, "PBEsol": 2.81, "RPBE": 2.81}, "top_over_the_element_eV": {"r²SCAN": 2.72, "PBEsol": 2.41, "RPBE": 2.57}, "end_over_start_eV": {"r²SCAN": 2.84, "PBEsol": 2.8, "RPBE": 2.77}, "log10_of_the_hop's_rate_per_s": {"100 °C": {"r²SCAN": -27.4, "PBEsol": -25.1, "RPBE": -25.1, "spread": 2.3}, "400 °C": {"r²SCAN": -9.2, "PBEsol": -7.9, "RPBE": -7.9, "spread": 1.3}}, "in_r²SCAN": {"start's_distance_from_the_void_Å": 0.3, "at_the_start": {"neighbours": {"C": {"count": 4, "shortest_Å": 2.09, "mean_Å": 2.26}, "W": {"count": 10, "shortest_Å": 2.68, "mean_Å": 2.91}}, "charge_e": 1.25, "volume_Å³": 11.7, "moment_μB": 0.0, "atoms_near": "C 0.79 0.28 -1.91; C 1.15 0.55 1.69; C -1.62 1.75 0.24; C -1.53 -1.31 -1.37; W -1.50 0.84 -2.06; W -2.17 0.26 1.60; W 0.43 -1.96 -1.86; W 0.01 2.35 1.51; W 2.43 -1.11 0.89; W 0.06 -1.30 2.50; W -1.52 -2.46 0.42; W 1.11 2.32 -1.52; W 2.85 -0.21 -1.59; W 2.68 1.86 0.83"}, "host_atoms_displaced_over_1_Å_at_the_start": {}, "rise_in_the_cell's_pressure_on_insertion_GPa": 3.25, "estimated_change_at_a_relaxed_volume_eV": {"solution_energy": -0.15, "barrier": -0.01}, "at_the_top": {"neighbours": {"C": {"count": 4, "shortest_Å": 2.02, "mean_Å": 2.28}, "W": {"count": 10, "shortest_Å": 2.64, "mean_Å": 3.01}}, "charge_e": 1.33, "volume_Å³": 12.2, "moment_μB": 0.0, "atoms_near": "C -0.10 -0.83 -1.84; C 0.25 -0.65 2.02; C -2.28 0.38 0.57; C 2.52 0.39 -0.57; W -0.99 1.09 2.19; W 1.96 0.72 1.62; W -0.30 1.37 -2.30; W 1.34 -2.27 1.07; W -2.38 -0.47 -1.51; W 2.00 -1.51 -1.42; W -2.24 2.30 -0.23; W -0.57 -2.93 -1.43; W 0.32 3.22 0.78; C -0.58 3.26 -1.17"}, "moving_most_across_the_top": "the guest", "at_the_end": {"neighbours": {"C": {"count": 4, "shortest_Å": 2.19, "mean_Å": 2.37}, "W": {"count": 12, "shortest_Å": 2.57, "mean_Å": 3.05}}, "charge_e": 1.26, "volume_Å³": 12.2, "moment_μB": 0.0}, "jump_Å": 2.63, "neighbours_left_behind": 6, "other_atoms_that_moved_over_1_Å": ["W 1.8"], "band": [[0.0, 0.0], [0.0, 0.41], [0.7, 1.48], [1.6, 2.77], [2.3, 2.74], [2.6, 2.11], [2.6, 2.66]], "band's_warnings": ["neb_end_point"], "other_bands'_tops_eV": ["2.80", "3.03", "3.33 (unfinished)", "4.59 (unfinished)"], "moved_with_spin": false, "rise_in_the_cell's_pressure_from_start_to_top_GPa": 0.12}}, {"cell": 3, "took_the_site_of_a_host_atom": "W", "solution_energy_eV": {"r²SCAN": 1.29, "PBEsol": 1.6, "RPBE": 1.47}, "barrier_eV": {"r²SCAN": 2.84, "PBEsol": 2.74, "RPBE": 2.72}, "top_over_the_element_eV": {"r²SCAN": 4.13, "PBEsol": 4.34, "RPBE": 4.19}, "end_over_start_eV": {"r²SCAN": 2.77, "PBEsol": 2.76, "RPBE": 2.62}, "log10_of_the_hop's_rate_per_s": {"100 °C": {"r²SCAN": -25.4, "PBEsol": -24.2, "RPBE": -23.9, "spread": 1.5}, "400 °C": {"r²SCAN": -8.1, "PBEsol": -7.4, "RPBE": -7.2, "spread": 0.9}}, "in_r²SCAN": {"start's_distance_from_the_void_Å": 1.7, "at_the_start": {"neighbours": {"C": {"count": 2, "shortest_Å": 2.23, "mean_Å": 2.32}, "W": {"count": 13, "shortest_Å": 2.69, "mean_Å": 3.07}}, "charge_e": 1.07, "volume_Å³": 13.9, "moment_μB": 0.0, "atoms_near": "C 1.02 -0.87 -1.77; C 0.88 2.00 1.03; W -1.03 -1.00 -2.27; W -1.83 -0.22 2.00; W 1.07 0.60 2.54; W 1.05 1.13 -2.41; W -1.76 1.71 -1.48; W 2.64 1.34 0.26; W 1.17 -2.69 -0.82; W -1.48 -2.73 0.14; W -0.89 2.58 1.82; W 0.59 3.18 -0.61; C 1.29 -1.49 2.71; W -3.25 -0.77 -0.65; W 3.07 -0.75 -1.29; C -1.51 -2.25 2.21; W 2.86 -1.47 1.42"}, "host_atoms_displaced_over_1_Å_at_the_start": {"C": 2, "W": 6}, "rise_in_the_cell's_pressure_on_insertion_GPa": 4.55, "estimated_change_at_a_relaxed_volume_eV": {"solution_energy": -0.29, "barrier": -0.03}, "at_the_top": {"neighbours": {"C": {"count": 2, "shortest_Å": 2.2, "mean_Å": 2.26}, "W": {"count": 11, "shortest_Å": 2.65, "mean_Å": 3.09}}, "charge_e": 1.1, "volume_Å³": 13.9, "moment_μB": 0.0, "atoms_near": "C 1.39 0.38 -1.66; C -0.57 -0.53 2.18; W -0.87 1.63 1.91; W -2.47 0.90 -0.60; W 2.33 -1.19 -0.65; W -1.11 -2.41 0.92; W -0.44 0.96 -2.68; C -2.63 -1.23 0.09; W 0.48 -1.86 -2.27; W 1.38 -1.72 2.08; C 1.12 2.96 0.28; W -0.76 3.22 -0.98; C 2.18 0.13 2.71; W -2.28 -1.83 -1.97; C -0.84 -3.25 -1.09; C -2.90 1.57 1.34"}, "moving_most_across_the_top": "the guest", "at_the_end": {"neighbours": {"C": {"count": 3, "shortest_Å": 2.18, "mean_Å": 2.3}, "W": {"count": 11, "shortest_Å": 2.64, "mean_Å": 3.07}}, "charge_e": 1.2, "volume_Å³": 13.5, "moment_μB": 0.0}, "jump_Å": 1.99, "neighbours_left_behind": 8, "other_atoms_that_moved_over_1_Å": ["W 1.7", "C 1.2"], "band": [[0.0, 0.0], [0.1, -0.01], [0.4, 0.28], [0.6, 0.4], [0.8, 0.85], [1.0, 1.36], [1.3, 2.22], [1.9, 2.77], [2.0, 2.67]], "band's_warnings": ["neb_end_point"], "other_bands'_tops_eV": ["3.27", "5.20 (unfinished)", "7.17 (unfinished)"], "moved_with_spin": false, "rise_in_the_cell's_pressure_from_start_to_top_GPa": 0.26}}], "run_times": ["a search for paths on the learned potential PET-MAD-S 1.6 (109 atoms): 6,475 s on 16 vCPUs (AMD EPYC).", "r²SCAN relaxations and elastic bands in our DFT code, for a guest in a void, 12 runs (109 atoms): 37 to 90 s each on one H100.", "searches for saddles and their ends with a learned potential, and not DFT, 6 runs (109 atoms): 42 to 123 s each on one shared H100.", "searches for lower electronic states, and single points in r²SCAN, PBEsol and RPBE, in our DFT code, 6 runs (109 atoms): 74 to 84 s each on one H100.", "a search for paths on the learned potential PET-MAD-S 1.6 (109 atoms): 1,615 s on 4 vCPUs (Intel Xeon).", "r²SCAN relaxation of an element's crystal in our DFT code (1 atoms): 9 s on 8 vCPUs (AMD EPYC).", "PBEsol relaxation of an element's crystal in our DFT code (1 atoms): 7 s on 8 vCPUs (AMD EPYC).", "RPBE relaxation of an element's crystal in our DFT code (1 atoms): 6 s on 8 vCPUs (AMD EPYC).", "searches for lower electronic states, and single points in r²SCAN, PBEsol and RPBE, in our DFT code, 3 runs (108 atoms): 27 to 38 s each on one H200."]}